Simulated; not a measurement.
{"material": "amorphous Al₀.₉Nb₀.₁O₁.₆ on 4H-SiC", "family": "amorphous insulators on GaN and silicon carbide", "design": {"channel": "4H-SiC", "host": "Al", "guest": "Nb", "share": 0.1, "nitrogen": 0}, "what": "one cell of amorphous Al₀.₉Nb₀.₁O₁.₆", "formula": "Al41Nb5O74", "method": "Quenched from the melt with the learned potential PET-MAD, which also gave the vibrations, and relaxed with its cell in r²SCAN (our DFT code). The gap with vibrations is from one snapshot, so its difference from the gap at rest is noisy. A gap is at Γ. It passes over one filled level for every 20 anions, and up to as many empty ones that are spread over fewer than ten atoms. Our DFT code is version 0.2.0, and VASP is version 6.6.1, in our patched build r10. PET-MAD gives forces in two ways, as the gradient of its energy and by a quicker direct prediction, which needn't agree with it. This cell was quenched with the gradient, and the glasses in the method's own check against measurements with the direct forces. The optical permittivity is from r²SCAN in VASP.", "check_against_measurements": {"summary": "Barriers for holes were compared with 18 photoemission values from three groups, mostly of simple oxides on GaN. A change of insulator within one group's values was 0.63 eV off, against 1.03 eV for predicting no change, but among the metal oxides alone it was hardly better than predicting no change. Barriers for electrons failed the same check (1.6 eV off, no better than no change), and oxynitrides, the interface's own dipole and the other properties are unchecked.", "properties": {"barrier for holes": {"bar": "missed, with an error in a change of 0.63 eV, where 0.5 was allowed and predicting no change gives 1.03", "least_change_taken_as_resolved": "0.65 eV"}}, "failed": {"barrier for electrons": "an error in a change of 1.63 eV, against a bar of 0.50 and 1.60 for predicting no change"}}, "known_limit": "Against 12 measured cases on GaN and SiC, ten of this method's conduction edges were within about 0.8 eV, as often high as low. MgO's was about 3 eV too low, and that of an oxide of Al and Ti 1.5 eV too high. So a change in the barrier for electrons between insulators was no better than predicting none.", "caveats": ["By our own rule, a cell is partly crystallised if its cations' strongest Bragg peak is over half a perfect crystal's. Glassy ones have 0.15 to 0.4 of it, and some lie between.", "The hybrid's gaps of these glasses can miss those of real films by about 2 eV either way. Silica's is 9.9 eV against a measured 8.9 (Afanas'ev and Stesmans, 2000), and MgO's barriers on GaN are 2.3 eV for holes and 0.1 for electrons, against a measured 1.2 and 2.8 (Supardan and colleagues, 2019)."], "quench_ps": 14.1, "partly_crystallised": false, "density_g_cm3": 3.061, "optical_permittivity_zz": 2.813, "gap_ev": {"r2scan": 4.322, "hse06": 5.536, "dielectric_dependent_pbe0": 7.394, "dielectric_dependent_pbe0_with_vibrations": 6.784}, "cations": {"Al": {"anions_around": 4.341, "median_bond_angstrom": 1.795}, "Nb": {"anions_around": 4.8, "median_bond_angstrom": 1.893}}, "largest_force_left_ev_angstrom": 0.049, "structure_from_learned_potential": {"lattice_angstrom": [[11.412, 0.0, 0.0], [0.0, 11.412, 0.0], [0.0, 0.0, 11.412]], "sites_fractional": [["O", 0.2092, 0.496, 0.6635], ["O", 0.3354, 0.7106, 0.6137], ["O", 0.0244, 0.1934, 0.5134], ["O", 0.8873, 0.3831, 0.374], ["O", 0.3189, 0.3816, 0.4709], ["Al", 0.3328, 0.5888, 0.717], ["Al", 0.9325, 0.4865, 0.4859], ["O", 0.6689, 0.3738, 0.3113], ["O", 0.9149, 0.1529, 0.3043], ["O", 0.5392, 0.0739, 0.6163], ["O", 0.3102, 0.2991, 0.0805], ["O", 0.5896, 0.5157, 0.8587], ["Al", 0.5996, 0.2653, 0.8446], ["O", 0.3127, 0.0941, 0.8136], ["Al", 0.9042, 0.1661, 0.1464], ["O", 0.7603, 0.9802, 0.2522], ["Al", 0.3497, 0.4725, 0.3413], ["O", 0.0714, 0.4231, 0.4564], ["O", 0.0017, 0.4958, 0.8428], ["Al", 0.627, 0.2051, 0.596], ["Al", 0.0764, 0.836, 0.3811], ["Nb", 0.1693, 0.3475, 0.1433], ["Al", 0.7282, 0.0464, 0.9322], ["Al", 0.3798, 0.0721, 0.664], ["Al", 0.4518, 0.7894, 0.686], ["O", 0.6608, 0.7669, 0.3906], ["O", 0.8182, 0.5747, 0.9841], ["O", 0.1556, 0.9039, 0.1536], ["Al", 0.5589, 0.8568, 0.0433], ["O", 0.0238, 0.7796, 0.7721], ["Nb", 0.115, 0.0331, 0.0499], ["O", 0.739, 0.9805, 0.4846], ["O", 0.3868, 0.921, 0.7256], ["Al", 0.1399, 0.7514, 0.1378], ["O", 0.6147, 0.3218, 0.7029], ["Al", 0.1088, 0.0617, 0.5228], ["Nb", 0.8572, 0.9976, 0.377], ["O", 0.0378, 0.9769, 0.6303], ["O", 0.3688, 0.2355, 0.6683], ["O", 0.2609, 0.5818, 0.4279], ["Al", 0.8138, 0.9117, 0.1263], ["Al", 0.5589, 0.271, 0.3469], ["Al", 0.5027, 0.6194, 0.9261], ["Al", 0.5658, 0.4605, 0.2311], ["O", 0.8511, 0.6089, 0.4089], ["Al", 0.9146, 0.4925, 0.7182], ["O", 0.7189, 0.3346, 0.9226], ["O", 0.4551, 0.2992, 0.8918], ["O", 0.5344, 0.2822, 0.4983], ["O", 0.8386, 0.784, 0.596], ["Al", 0.7364, 0.4837, 0.893], ["O", 0.4488, 0.363, 0.2878], ["Al", 0.9077, 0.6887, 0.2786], ["Al", 0.9701, 0.5536, 0.0383], ["Al", 0.2412, 0.7176, 0.493], ["O", 0.2528, 0.4891, 0.2092], ["O", 0.2054, 0.8594, 0.9141], ["O", 0.9651, 0.5869, 0.6104], ["O", 0.9074, 0.3829, 0.6125], ["O", 0.8244, 0.9709, 0.8378], ["Al", 0.3238, 0.9653, 0.4107], ["Al", 0.9824, 0.7399, 0.6297], ["O", 0.2684, 0.0487, 0.5339], ["Al", 0.1513, 0.4726, 0.8125], ["O", 0.2446, 0.8363, 0.3957], ["O", 0.9339, 0.1638, 0.7407], ["O", 0.5837, 0.8149, 0.6138], ["O", 0.5749, 0.1346, 0.2886], ["O", 0.6905, 0.5424, 0.1875], ["O", 0.6195, 0.1189, 0.8619], ["Al", 0.1992, 0.4664, 0.5153], ["O", 0.0561, 0.9893, 0.3985], ["O", 0.4445, 0.4789, 0.6701], ["O", 0.8382, 0.3224, 0.147], ["Al", 0.6087, 0.4858, 0.6958], ["Al", 0.5942, 0.9477, 0.5358], ["O", 0.2168, 0.3449, 0.8532], ["O", 0.2964, 0.7386, 0.1338], ["Al", 0.0059, 0.2827, 0.3813], ["O", 0.5975, 0.7049, 0.02], ["O", 0.9409, 0.9964, 0.1021], ["O", 0.6393, 0.5686, 0.5688], ["O", 0.4428, 0.6832, 0.801], ["O", 0.7752, 0.1419, 0.0492], ["Al", 0.9011, 0.2327, 0.6069], ["Al", 0.7118, 0.2845, 0.069], ["O", 0.7688, 0.1884, 0.5556], ["Al", 0.3251, 0.9493, 0.8744], ["Al", 0.4355, 0.369, 0.027], ["Al", 0.3363, 0.9129, 0.1318], ["Al", 0.3529, 0.5983, 0.1515], ["O", 0.2229, 0.6113, 0.84], ["O", 0.7681, 0.5076, 0.749], ["O", 0.9144, 0.5546, 0.1899], ["Al", 0.5037, 0.0046, 0.2833], ["Al", 0.3242, 0.2478, 0.8185], ["O", 0.4153, 0.5306, 0.0235], ["O", 0.0903, 0.7544, 0.5179], ["Al", 0.1286, 0.7341, 0.875], ["O", 0.0722, 0.0438, 0.8923], ["O", 0.0602, 0.1861, 0.0955], ["O", 0.5008, 0.8922, 0.1788], ["O", 0.9112, 0.837, 0.3587], ["O", 0.4283, 0.8923, 0.9758], ["Al", 0.4203, 0.3494, 0.5809], ["Nb", 0.9669, 0.0107, 0.7736], ["O", 0.4792, 0.9493, 0.4297], ["O", 0.2765, 0.0421, 0.0399], ["O", 0.696, 0.9232, 0.0232], ["Al", 0.8078, 0.4378, 0.2533], ["O", 0.8202, 0.7602, 0.155], ["O", 0.1278, 0.285, 0.2852], ["Al", 0.7319, 0.6505, 0.0919], ["Nb", 0.7253, 0.6975, 0.5101], ["O", 0.0647, 0.7221, 0.2683], ["O", 0.3436, 0.0098, 0.2647], ["O", 0.4553, 0.5734, 0.2631], ["O", 0.5732, 0.3558, 0.0971], ["O", 0.0643, 0.6833, 0.0181], ["O", 0.0707, 0.4369, 0.0536]]}, "structure_after_r2scan": {"lattice_angstrom": [[11.09, 0.091, 0.158], [0.091, 11.375, -0.127], [0.158, -0.127, 11.852]], "sites_fractional": [["O", 0.2069, 0.4952, 0.6634], ["O", 0.3365, 0.7044, 0.6166], ["O", 0.033, 0.2043, 0.5123], ["O", 0.8894, 0.3919, 0.3669], ["O", 0.3234, 0.3841, 0.4759], ["Al", 0.3342, 0.5844, 0.717], ["Al", 0.9247, 0.4927, 0.4787], ["O", 0.6641, 0.3749, 0.3145], ["O", 0.9149, 0.1677, 0.321], ["O", 0.541, 0.0591, 0.6064], ["O", 0.314, 0.3077, 0.075], ["O", 0.5885, 0.5133, 0.8678], ["Al", 0.6114, 0.2619, 0.8398], ["O", 0.3339, 0.0944, 0.8214], ["Al", 0.881, 0.1626, 0.1695], ["O", 0.8335, 0.006, 0.214], ["Al", 0.3483, 0.4765, 0.3474], ["O", 0.0722, 0.4259, 0.4561], ["O", 0.996, 0.4776, 0.8219], ["Al", 0.6312, 0.1895, 0.5933], ["Al", 0.0733, 0.8319, 0.389], ["Nb", 0.1761, 0.3637, 0.147], ["Al", 0.7293, 0.0458, 0.938], ["Al", 0.3838, 0.0646, 0.6692], ["Al", 0.4489, 0.7885, 0.6927], ["O", 0.6494, 0.7814, 0.4186], ["O", 0.8199, 0.5693, 0.9943], ["O", 0.1475, 0.9066, 0.1682], ["Al", 0.5562, 0.8593, 0.0327], ["O", 0.0245, 0.7502, 0.7734], ["Nb", 0.1034, 0.0067, 0.0346], ["O", 0.721, 0.9915, 0.4388], ["O", 0.368, 0.9164, 0.7213], ["Al", 0.1331, 0.7538, 0.1439], ["O", 0.6263, 0.3108, 0.7007], ["Al", 0.1102, 0.0688, 0.5321], ["Nb", 0.8678, 0.0083, 0.3736], ["O", 0.0459, 0.0017, 0.6497], ["O", 0.371, 0.2298, 0.6686], ["O", 0.2582, 0.5837, 0.4337], ["Al", 0.8292, 0.895, 0.1078], ["Al", 0.557, 0.2693, 0.3504], ["Al", 0.4983, 0.628, 0.9252], ["Al", 0.5611, 0.4524, 0.2292], ["O", 0.8435, 0.6174, 0.4105], ["Al", 0.9115, 0.4892, 0.7042], ["O", 0.7275, 0.3341, 0.9205], ["O", 0.4636, 0.3049, 0.8865], ["O", 0.5416, 0.2728, 0.4994], ["O", 0.8354, 0.7948, 0.6003], ["Al", 0.7435, 0.4849, 0.8938], ["O", 0.4425, 0.3597, 0.2921], ["Al", 0.9, 0.6914, 0.2843], ["Al", 0.9694, 0.5533, 0.0557], ["Al", 0.2426, 0.7205, 0.5017], ["O", 0.247, 0.5005, 0.215], ["O", 0.1932, 0.8624, 0.9129], ["O", 0.9528, 0.5894, 0.6017], ["O", 0.8827, 0.3903, 0.592], ["O", 0.8427, 0.9985, 0.8416], ["Al", 0.3201, 0.9665, 0.415], ["Al", 0.9788, 0.7389, 0.6373], ["O", 0.2702, 0.0492, 0.5369], ["Al", 0.1501, 0.4678, 0.8075], ["O", 0.2452, 0.8337, 0.4014], ["O", 0.9383, 0.2146, 0.7414], ["O", 0.5819, 0.8162, 0.6172], ["O", 0.5752, 0.1361, 0.2811], ["O", 0.6867, 0.5391, 0.1913], ["O", 0.6213, 0.1169, 0.867], ["Al", 0.198, 0.4691, 0.5207], ["O", 0.0506, 0.9879, 0.4183], ["O", 0.4477, 0.4689, 0.6727], ["O", 0.8306, 0.3189, 0.1531], ["Al", 0.6109, 0.4814, 0.7026], ["Al", 0.5928, 0.9279, 0.5125], ["O", 0.2227, 0.3456, 0.8503], ["O", 0.2957, 0.7453, 0.14], ["Al", 0.0111, 0.2898, 0.3815], ["O", 0.5939, 0.7028, 0.0271], ["O", 0.965, 0.9097, 0.0333], ["O", 0.6437, 0.5693, 0.5817], ["O", 0.447, 0.674, 0.7936], ["O", 0.7726, 0.1412, 0.0509], ["Al", 0.9018, 0.2415, 0.6008], ["Al", 0.7139, 0.2872, 0.061], ["O", 0.7817, 0.1608, 0.5621], ["Al", 0.3294, 0.9488, 0.8817], ["Al", 0.4392, 0.3791, 0.015], ["Al", 0.3142, 0.921, 0.1545], ["Al", 0.3555, 0.6051, 0.1556], ["O", 0.2244, 0.6048, 0.8414], ["O", 0.766, 0.5103, 0.7534], ["O", 0.914, 0.5548, 0.1985], ["Al", 0.4938, 0.012, 0.276], ["Al", 0.3338, 0.2471, 0.8176], ["O", 0.4103, 0.5391, 0.0251], ["O", 0.0862, 0.7596, 0.5242], ["Al", 0.1246, 0.7285, 0.8792], ["O", 0.0925, 0.0832, 0.8898], ["O", 0.0293, 0.1358, 0.1082], ["O", 0.485, 0.9113, 0.1589], ["O", 0.9057, 0.8416, 0.3596], ["O", 0.4568, 0.8701, 0.9281], ["Al", 0.4214, 0.3425, 0.5821], ["Nb", 0.9778, 0.0654, 0.7819], ["O", 0.4775, 0.947, 0.4136], ["O", 0.2831, 0.0132, 0.0358], ["O", 0.7023, 0.9189, 0.0215], ["Al", 0.8034, 0.4381, 0.2547], ["O", 0.8072, 0.7564, 0.1672], ["O", 0.1252, 0.2864, 0.2724], ["Al", 0.7235, 0.6459, 0.0983], ["Nb", 0.7226, 0.7018, 0.5254], ["O", 0.0629, 0.7201, 0.2737], ["O", 0.3292, 0.0193, 0.2766], ["O", 0.453, 0.5721, 0.2639], ["O", 0.5711, 0.3594, 0.095], ["O", 0.068, 0.6761, 0.0268], ["O", 0.0659, 0.4291, 0.0523]]}, "run_times": ["r²SCAN and HSE06 on the channel's crystal in our DFT code (8 atoms): 8 s on 16 vCPUs (Intel Xeon).", "melt and quench of the insulator on the channel with PET-MAD, 10 runs (289 atoms): 871 to 1,598 s each on 16 vCPUs (AMD EPYC, Intel Xeon).", "r²SCAN relaxation of the stack in our DFT code, 10 runs (385 atoms): 199 to 617 s each on 16 vCPUs (AMD EPYC, Intel Xeon).", "melt, quench and vibrations of the glass with PET-MAD, on its energy's gradient, 6 runs (120 atoms): 4,209 to 6,207 s each on 4 vCPUs (AMD EPYC).", "r²SCAN relaxation of the glass in our DFT code, 6 runs (120 atoms): 85 to 287 s each on 16 vCPUs (AMD EPYC, Intel Xeon).", "levels of the glass in our DFT code, once with HSE06 and twice with dielectric-dependent PBE0, 6 runs (120 atoms): 135 to 245 s each on 16 vCPUs (AMD EPYC)."]}